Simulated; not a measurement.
{"formula": "Sr6RhPt", "space_group": "Amm2", "property": "electric field gradients and quadrupole couplings", "method": {"name": "r²SCAN+rVV10", "program": "dft", "known_error": "These runs use's own PAW data, which differ from the ground state's."}, "notes": ["The gradients are for atoms at rest. Vzz is the tensor's principal value of largest size. A coupling is the size of eQVzz/h, for the isotope's tabulated quadrupole moment Q (Stone, IAEA, INDC(NDS)-0833, 2021). A site's number counts its element's sites in the structure's order.", "Spin–orbit coupling is left out, which can move the gradients at and beside Pt. In our tests it moved some heavy elements' by next to nothing, and Bi's in Bi₂Se₃ by over half.", "We haven't compared a gradient at Pt with measurement, so the known error doesn't cover it."], "caution": "Some of these results are doubtful; see the notes after them.", "structure": {"cell": {"a": 10.026, "b": 4.262, "c": 13.859}, "sites": [["Sr", "2a", 0, 0, 0], ["Sr", "2b", 0.5, 0, 0.1748], ["Sr", "4c", 0.1762, 0, 0.7405], ["Sr", "4c", 0.3188, 0, 0.4374], ["Rh", "2a", 0, 0, 0.3478], ["Pt", "2b", 0.5, 0, 0.8309]], "relaxed_in": "r²SCAN+rVV10", "starting_structure": "a calculated one from the Open Quantum Materials Database"}, "values": {"sites": {"Sr1": {"Vzz_1e21_V_per_m2": 4.58, "asymmetry": 0.22, "isotope": "87Sr", "quadrupole_coupling_size_MHz": 33.8, "highest_NQR_line_MHz": 5.61}, "Sr2": {"Vzz_1e21_V_per_m2": 4.42, "asymmetry": 0.2, "isotope": "87Sr", "quadrupole_coupling_size_MHz": 32.6, "highest_NQR_line_MHz": 5.42}, "Sr3": {"Vzz_1e21_V_per_m2": 3.38, "asymmetry": 0.1, "isotope": "87Sr", "quadrupole_coupling_size_MHz": 24.9, "highest_NQR_line_MHz": 4.15}, "Sr4": {"Vzz_1e21_V_per_m2": 2.75, "asymmetry": 0.05, "isotope": "87Sr", "quadrupole_coupling_size_MHz": 20.3, "highest_NQR_line_MHz": 3.37}, "Rh": {"Vzz_1e21_V_per_m2": -1.99, "asymmetry": 0.59}, "Pt": {"Vzz_1e21_V_per_m2": -12.4, "asymmetry": 0.79, "Vzz_axis": "along a"}}}, "ground_state": {"method": "r²SCAN+rVV10", "program": "dft", "energy_above_hull_meV_per_atom": 18, "magnetic_order": null}, "notes_on_the_results": {"notes": ["By Löwdin's projections in the DFT code, Pt's d orbitals hold 9.19 electrons, and dxy + dx²−y² − (dxz + dyz)/2 − dz² is 0.00, with z along the axis of Vzz. These counts move charge from anions to cations, so they compare only between sites with like neighbours, and to about 0.03 electron. A positive imbalance makes Vzz more positive, but uneven p orbitals, which aren't counted, often outweigh it.", "The gradient at Pt is what is left of large parts that cancel.", "At Sr1, Sr2, Sr3, Sr4 and Rh, a coarser mesh of k-points may change the gradient by up to a quarter, or by 0.04 × 10²¹ V/m² where it is small.", "The remaining notes are on the crystal's structure and ground state.", "Another structure of this formula, one from Alexandria in space group P-31c, lies 6 meV per atom below the crystal."]}, "run_times": {"this_property": ["r²SCAN+rVV10 single point with electric field gradients (8 atoms, 1,280 k-points): 4.7 min on 4 vCPUs (Intel Xeon).", "r²SCAN+rVV10 single point with electric field gradients on a coarser k-mesh as a check (8 atoms, 750 k-points): 2.0 min on 4 vCPUs (Intel Xeon).", "r²SCAN+rVV10 single point (8 atoms, 288 k-points): 71 s on 4 vCPUs (AMD EPYC).", "Together these used 32 vCPU-minutes."]}}